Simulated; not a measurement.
{"formula": "Ca3AuSn3Bi2", "space_group": "P-62m", "property": "Bader charges", "method": {"name": "r²SCAN+rVV10, with Bader's analysis of the density", "program": "our DFT code", "known_error": "In our tests on over 100 crystals, our DFT code's and VASP's mean charges of an element differed by 0.01 e in the median, and by about 0.3 e at most, in perchlorates, where our DFT code's match a calculation with all the electrons."}, "notes": ["A Bader charge is not an oxidation state: in a salt it's usually smaller, and in an alloy it also counts how the atoms share the space.", "Our own script averages the atoms' charges, and gives any maximum of the density on a bond between two like atoms of a non-metal or metalloid to those atoms.", "Electrons between the atoms, as in an electride, count as an atom's unless the density has a maximum there.", "The values leave out spin–orbit coupling."], "structure": {"cell": {"a": 8.172, "c": 4.386}, "sites": [["Ca", "3f", 0.3856, 0, 0], ["Au", "1a", 0, 0, 0], ["Sn", "3g", 0.7681, 0, 0.5], ["Bi", "2d", "1/3", "2/3", 0.5]], "relaxed_in": "r²SCAN+rVV10", "starting_structure": "a calculated one from the Alexandria database"}, "values": {"mean_charges_e": {"Ca": 1.4, "Au": -1.17, "Sn": -0.22, "Bi": -1.18}, "mean_basin_volumes_Å3": {"Ca": 15.6, "Au": 27.1, "Sn": 31.3, "Bi": 42.9}}, "ground_state": {"method": "r²SCAN+rVV10", "program": "our DFT code", "energy_above_hull_meV_per_atom": 77, "magnetic_order": "none"}, "run_times": {"this_property": ["Our DFT code, r²SCAN+rVV10 single point with Bader charges (9 atoms, 396 k-points): 39 s on 4 vCPUs (AMD EPYC)."]}}